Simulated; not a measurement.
{"material": "amorphous SiO₂/largely crystalline HfO₂ with an oxide layer of 50% Bi and 50% Sn, at 3.6×10¹⁴ cations/cm²", "family": "thinner and thicker dipole layers between amorphous silica and largely crystalline hafnia", "design": {"dopant": "Bi", "codopant": "Sn", "share": 50, "cations": 4}, "added_cations_1e14_per_cm2": {"Bi": 1.81, "Sn": 1.81}, "method": "Learned potentials made this structure. NEP89 quenched the two films, and PET-MAD relaxed them, and then, with every mass set to 25 u, melted the middle of the stack at 5000 K, held it at 3200 K for 4.5 ps, cooled it to 1400 K in 9 ps and then to 100 K, and relaxed it. r²SCAN at 500 eV (PAW, Γ point, dipole correction) then relaxed it for up to 12 steps, towards 0.12 eV/Å. Atoms tagged 0 stayed where the potentials put them, and those tagged 2 moved as one body. The undoped stacks' and crystalline oxides' values were calculated beforehand in the DFT code, with the same PAW files. A threshold shift is the vacuum step of a blank, which is the same stack with a layer of HfO₂, less this stack's. The blank's layer has as many cations as this one. What HSE06 adds to the blank is taken from a blank with eight. No cell was tested for whether bonds still join the silica to the hafnia.", "check_against_measurements": "At this dose the method failed its check. With La, Al and Y, mean shifts from the blank were 0.165 V off, where predicting no shift gives 0.166, though the three came out in the measured order. From the stack with no layer, which wasn't the check's zero, they were 0.05 V off. The measured values were interpolated or scaled from other doses, and the other elements and quantities are unchecked at this one. No measured shift was compared for Bi. No measured shift was compared for Sn.", "limits": "There is no silicon channel, gate metal or fixed charge, and the layer was put at the interface by hand. The potentials have no explicit long-range electrostatics. PET-MAD's energies favour large dipoles more than r²SCAN's do, so it probably exaggerates differences between layers. The slab's free faces can set its gap. The melt's height is fixed by an assumed volume for each oxide, which the added thickness mostly repeats.", "note": "This is one small glass. Its step scatters from glass to glass by 0.6 to 1.2 V, depending on the layer, so only the mean of many is a prediction. A state's shares are as the DFT code divides it among the atoms, and another division would give other shares.", "zero_of_the_shifts": "The blank only adds HfO₂ to HfO₂, which should shift nothing, yet its vacuum step lies 0.21 ± 0.05 V from that of the stack with no layer, for an unknown cause. So the zero of these shifts is unsure by about that much, and those from the blank were mostly more negative than the measured ones. This layer's mean shift is negative from the blank and positive from the stack with no layer, so the calculation doesn't show which way it moves a threshold.", "threshold_shift_of_all_cells_V": {"mean": -0.192, "standard_error": 0.061, "cells": 123, "mean_from_the_stack_with_no_layer": 0.01}, "r2SCAN": {"vacuum_step_hafnia_less_silica_eV": -2.059, "slab_gap_eV": 3.18, "highest_filled_state_shares": {"Si": 0.0, "O": 0.95, "Hf": 0.04, "Sn": 0.0, "Bi": 0.0}, "lowest_empty_state_shares": {"Si": 0.0, "O": 0.54, "Hf": 0.24, "Sn": 0.22, "Bi": 0.01}, "threshold_shift_V": 1.457, "largest_force_left_eV_per_angstrom": 0.118, "dopants": {"Bi": {"effective_coordination_number": 3.2, "oxygen_bond_angstrom": 2.13, "share_of_its_oxygens_on_Si": 0.29, "share_of_its_oxygens_on_Hf": 0.71}, "Sn": {"effective_coordination_number": 4.36, "oxygen_bond_angstrom": 1.994, "share_of_its_oxygens_on_Si": 0.11, "share_of_its_oxygens_on_Hf": 0.89}}, "Si_O_Si_bridges": 44, "oxygens_on_one_Si": 8, "O_O_bonds": 0}, "structure_from_the_learned_potentials": {"cell_angstrom": [10.5, 10.5, 28.0], "elements": "Si Si O O O O O Si O O Si O O O Si O O O Si O O Si Si O O O O Si O O O O Si O Si O Si O Si O O O O O Si O Si Si Si O O Si Si O O O O O O Si O O O O O Si O Si Si O Si O O O O Hf O Hf Hf Hf O O O O O O Hf Hf Hf O O O Hf Hf Hf O O O O O Hf O O O O Hf Hf O O Hf O Hf O O O Hf Hf O O O Hf Hf O O Hf O Hf Hf O Hf O Hf O O O O O O O O O O O O Sn O Bi O O O Bi Sn O O O", "tags": "00011101010000001100100100011011000111101101111110000000010110110001011022212212211211211212211211212222111122221212121212111122212211111111222211111111111", "positions_angstrom": [[7.484, 8.54, 6.163], [7.099, 0.85, 6.152], [1.597, 6.34, 5.821], [3.701, 10.268, 12.322], [5.422, 4.547, 12.13], [6.255, 8.873, 11.18], [4.735, 9.194, 8.83], [1.548, 7.905, 11.082], [6.748, 2.186, 5.286], [0.472, 0.442, 10.802], [2.865, 2.581, 6.288], [6.34, 3.605, 7.396], [8.898, 7.745, 6.21], [1.711, 3.65, 5.852], [1.023, 4.974, 6.463], [5.766, 0.5, 7.052], [2.855, 4.656, 12.55], [7.943, 3.981, 11.511], [5.43, 6.338, 5.927], [4.28, 2.982, 5.648], [8.51, 10.203, 11.457], [6.027, 9.98, 8.302], [9.657, 0.68, 7.982], [10.122, 2.744, 11.443], [5.428, 6.012, 7.542], [2.886, 7.628, 7.778], [1.308, 4.886, 8.065], [4.027, 3.855, 11.756], [1.572, 6.476, 10.29], [9.919, 5.189, 6.271], [6.794, 0.255, 9.486], [9.856, 4.834, 13.007], [6.574, 5.019, 8.179], [10.076, 2.051, 8.776], [5.82, 3.424, 5.855], [1.785, 2.562, 10.11], [6.937, 10.296, 11.04], [6.078, 0.901, 11.864], [2.677, 4.566, 14.148], [6.456, 7.503, 5.497], [4.063, 1.218, 10.061], [10.003, 5.032, 10.18], [7.07, 8.876, 7.712], [2.028, 7.968, 12.61], [6.753, 5.025, 11.332], [6.402, 5.002, 9.753], [9.531, 4.232, 11.535], [4.464, 1.002, 11.658], [9.825, 9.822, 10.584], [3.097, 2.569, 7.888], [2.08, 8.963, 5.692], [1.762, 10.338, 6.522], [2.645, 7.499, 6.173], [8.332, 1.097, 7.172], [2.472, 10.2, 7.966], [7.482, 9.965, 5.352], [10.321, 6.966, 8.222], [2.551, 8.8, 10.173], [4.007, 6.961, 5.484], [0.561, 5.831, 9.207], [3.984, 2.369, 12.372], [2.395, 1.121, 5.768], [9.465, 9.934, 9.005], [3.905, 3.836, 10.141], [0.201, 0.15, 6.852], [9.241, 6.435, 7.1], [7.943, 5.784, 7.792], [0.335, 1.956, 10.251], [3.154, 8.936, 8.7], [10.483, 8.418, 11.013], [3.245, 2.502, 9.469], [5.884, 4.93, 5.199], [5.564, 4.224, 20.784], [5.566, 7.725, 20.778], [8.091, 0.731, 20.978], [0.371, 7.592, 18.648], [8.088, 7.729, 20.975], [4.307, 0.724, 22.362], [4.954, 8.709, 15.899], [9.557, 4.227, 22.373], [2.837, 7.722, 20.968], [5.739, 8.323, 14.182], [9.936, 2.556, 14.944], [0.317, 0.738, 20.78], [7.077, 6.451, 11.982], [2.567, 3.036, 14.737], [4.309, 4.223, 22.367], [7.85, 9.492, 17.263], [2.735, 9.529, 13.877], [5.597, 2.477, 22.741], [8.588, 0.959, 16.856], [0.313, 4.225, 20.79], [9.557, 7.728, 22.362], [4.634, 5.897, 18.86], [8.064, 6.276, 17.344], [3.158, 2.47, 22.796], [6.02, 10.296, 16.807], [9.646, 2.819, 18.691], [0.349, 9.479, 22.724], [3.922, 1.733, 17.726], [1.726, 9.475, 21.257], [0.315, 7.724, 20.78], [2.841, 0.728, 20.971], [3.158, 9.473, 22.782], [8.999, 8.041, 18.115], [2.27, 0.618, 18.612], [5.459, 0.545, 18.609], [6.58, 5.83, 18.761], [8.408, 5.983, 22.795], [9.561, 0.729, 22.365], [5.568, 0.735, 20.782], [1.721, 2.475, 21.27], [9.179, 6.297, 15.547], [5.597, 9.476, 22.729], [3.856, 9.966, 18.849], [6.973, 5.977, 21.267], [10.385, 0.809, 15.654], [8.089, 4.228, 20.987], [1.745, 6.043, 19.107], [3.159, 5.978, 22.793], [0.488, 4.192, 18.734], [6.976, 9.479, 21.265], [1.82, 2.567, 19.165], [4.192, 7.244, 17.501], [2.692, 6.316, 16.37], [6.632, 2.298, 18.95], [4.306, 7.722, 22.357], [1.721, 5.972, 21.269], [8.41, 9.478, 22.793], [10.039, 4.519, 14.931], [0.348, 5.98, 22.741], [6.973, 2.479, 21.272], [9.372, 9.436, 15.771], [9.684, 5.73, 18.488], [7.01, 9.756, 19.108], [1.357, 5.46, 14.626], [6.885, 7.806, 16.643], [3.767, 4.648, 17.655], [1.432, 1.218, 16.844], [3.892, 10.254, 15.269], [8.409, 2.477, 22.801], [5.597, 5.976, 22.734], [0.349, 2.474, 22.744], [2.838, 4.224, 20.984], [8.049, 2.685, 17.662], [8.146, 4.286, 16.514], [10.412, 7.904, 14.771], [3.807, 5.271, 15.051], [1.256, 9.402, 19.026], [0.946, 10.239, 14.337], [5.282, 7.518, 12.338], [2.821, 2.984, 16.706], [0.963, 7.43, 16.688], [1.234, 4.292, 16.833], [3.107, 7.872, 15.17]]}, "structure_after_r2SCAN": {"cell_angstrom": [10.5, 10.5, 28.0], "elements": "Si Si O O O O O Si O O Si O O O Si O O O Si O O Si Si O O O O Si O O O O Si O Si O Si O Si O O O O O Si O Si Si Si O O Si Si O O O O O O Si O O O O O Si O Si Si O Si O O O O Hf O Hf Hf Hf O O O O O O Hf Hf Hf O O O Hf Hf Hf O O O O O Hf O O O O Hf Hf O O Hf O Hf O O O Hf Hf O O O Hf Hf O O Hf O Hf Hf O Hf O Hf O O O O O O O O O O O O Sn O Bi O O O Bi Sn O O O", "tags": "00011101010000001100100100011011000111101101111110000000010110110001011022212212211211211212211211212222111122221212121212111122212211111111222211111111111", "positions_angstrom": [[7.484, 8.54, 6.163], [7.099, 0.85, 6.152], [1.597, 6.34, 5.821], [3.724, 10.321, 12.251], [5.398, 4.625, 12.127], [6.294, 8.914, 11.152], [4.735, 9.194, 8.83], [1.506, 7.927, 11.065], [6.748, 2.186, 5.286], [0.467, 0.475, 10.803], [2.865, 2.581, 6.288], [6.34, 3.605, 7.396], [8.898, 7.745, 6.21], [1.711, 3.65, 5.852], [1.023, 4.974, 6.463], [5.766, 0.5, 7.052], [2.821, 4.743, 12.443], [7.913, 3.997, 11.508], [5.43, 6.338, 5.927], [4.28, 2.982, 5.648], [8.512, 10.281, 11.456], [6.027, 9.98, 8.302], [9.657, 0.68, 7.982], [10.124, 2.791, 11.43], [5.428, 6.012, 7.542], [2.886, 7.628, 7.778], [1.308, 4.886, 8.065], [4.019, 3.92, 11.72], [1.524, 6.485, 10.306], [9.919, 5.189, 6.271], [6.787, 0.289, 9.47], [9.82, 4.957, 12.924], [6.574, 5.019, 8.179], [10.076, 2.051, 8.776], [5.82, 3.424, 5.855], [1.798, 2.585, 10.122], [6.943, 10.351, 11.023], [6.094, 0.953, 11.858], [2.589, 4.736, 14.031], [6.456, 7.503, 5.497], [4.1, 1.278, 10.04], [9.956, 5.035, 10.124], [7.07, 8.876, 7.712], [1.981, 8.047, 12.59], [6.743, 5.067, 11.326], [6.397, 5.022, 9.752], [9.499, 4.268, 11.495], [4.487, 1.076, 11.63], [9.813, 9.863, 10.581], [3.097, 2.569, 7.888], [2.08, 8.963, 5.692], [1.762, 10.338, 6.522], [2.645, 7.499, 6.173], [8.332, 1.097, 7.172], [2.472, 10.2, 7.966], [7.482, 9.965, 5.352], [10.321, 6.966, 8.222], [2.521, 8.804, 10.16], [4.007, 6.961, 5.484], [0.548, 5.831, 9.193], [3.997, 2.438, 12.353], [2.395, 1.121, 5.768], [9.451, 9.943, 9.008], [3.911, 3.886, 10.107], [0.201, 0.15, 6.852], [9.241, 6.435, 7.1], [7.943, 5.784, 7.792], [0.341, 1.989, 10.245], [3.154, 8.936, 8.7], [10.443, 8.449, 11.015], [3.251, 2.543, 9.459], [5.884, 4.93, 5.199], [5.466, 4.505, 20.614], [5.468, 8.006, 20.607], [7.994, 1.012, 20.808], [0.314, 7.854, 18.473], [7.991, 8.01, 20.805], [4.21, 1.006, 22.191], [4.913, 8.878, 15.804], [9.459, 4.508, 22.203], [2.74, 8.002, 20.798], [5.706, 8.473, 14.089], [9.825, 2.776, 14.882], [0.219, 1.018, 20.61], [7.075, 6.492, 11.977], [2.423, 3.215, 14.63], [4.211, 4.504, 22.197], [7.786, 9.733, 17.127], [2.692, 9.663, 13.787], [5.5, 2.758, 22.571], [8.566, 1.172, 16.772], [0.215, 4.506, 20.62], [9.46, 8.009, 22.192], [4.558, 6.043, 18.74], [7.998, 6.519, 17.222], [3.06, 2.752, 22.626], [5.964, 10.526, 16.65], [9.521, 3.111, 18.594], [0.251, 9.76, 22.554], [3.841, 1.955, 17.548], [1.628, 9.756, 21.087], [0.218, 8.004, 20.609], [2.744, 1.009, 20.801], [3.061, 9.754, 22.612], [8.949, 8.304, 17.967], [2.209, 0.857, 18.474], [5.385, 0.797, 18.427], [6.505, 6.053, 18.626], [8.31, 6.264, 22.625], [9.463, 1.01, 22.195], [5.47, 1.016, 20.612], [1.624, 2.756, 21.1], [9.108, 6.527, 15.43], [5.499, 9.757, 22.559], [3.793, 10.206, 18.71], [6.876, 6.258, 21.096], [10.308, 1.009, 15.49], [7.991, 4.509, 20.817], [1.684, 6.3, 18.934], [3.061, 6.259, 22.623], [0.38, 4.454, 18.578], [6.878, 9.76, 21.095], [1.746, 2.846, 18.981], [4.149, 7.401, 17.377], [2.632, 6.507, 16.239], [6.534, 2.567, 18.762], [4.208, 8.003, 22.186], [1.623, 6.253, 21.099], [8.312, 9.759, 22.623], [9.975, 4.732, 14.859], [0.25, 6.26, 22.571], [6.876, 2.76, 21.102], [9.28, 9.661, 15.6], [9.623, 6.015, 18.365], [6.93, 10.02, 18.961], [1.298, 5.673, 14.475], [6.821, 8.031, 16.537], [3.668, 4.818, 17.538], [1.319, 1.441, 16.716], [3.803, 10.41, 15.195], [8.312, 2.758, 22.63], [5.499, 6.257, 22.563], [0.252, 2.756, 22.574], [2.74, 4.505, 20.814], [7.98, 2.907, 17.493], [8.094, 4.527, 16.393], [10.316, 8.118, 14.6], [3.731, 5.405, 14.954], [1.18, 9.666, 18.866], [0.905, 10.402, 14.222], [5.279, 7.582, 12.279], [2.682, 3.194, 16.59], [0.912, 7.682, 16.512], [1.112, 4.535, 16.673], [3.109, 8.014, 15.046]]}, "run_times": ["melt and quench of 2 cells with the learned potential PET-MAD, 64 runs (155 atoms): 1,879 to 5,284 s each on 4 vCPUs (AMD EPYC, Intel Xeon).", "r²SCAN relaxation, 128 runs (155 atoms): 81 to 1,087 s each on 16 vCPUs (AMD EPYC, Intel Xeon).", "HSE06 single point, 4 runs (155 atoms): 502 to 830 s each on 16 vCPUs (AMD EPYC, Intel Xeon)."]}